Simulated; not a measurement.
{"formula": "K5Mn2S6", "space_group": "C2/c", "property": "electric field gradients and quadrupole couplings", "method": {"name": "r²SCAN+rVV10", "program": "dft", "known_error": "In our tests on 74 crystals, none a known magnet or with a U, 83 quadrupole couplings lay typically 10% from the measured ones, but small ones can be far off, and in four salts with nearly degenerate d orbitals Fe's Mössbauer splittings were mostly 1.6 to 3 times too large."}, "notes": ["The gradients are for atoms at rest. Vzz is the tensor's principal value of largest size. A coupling is the size of eQVzz/h, for the isotope's tabulated quadrupole moment Q (Stone, IAEA, INDC(NDS)-0833, 2021). A site's number counts its element's sites in the structure's order.", "The remaining notes are on the crystal's structure and ground state.", "r²SCAN+rVV10 can choose the wrong magnetic order, or give one to a crystal that really has none."], "caution": "Some of these results are doubtful; see the notes after them.", "values": {"sites": {"K1": {"Vzz_1e21_V_per_m2": 1.54, "asymmetry": 0.67, "isotope": "39K", "quadrupole_coupling_size_MHz": 2.24, "highest_NQR_line_MHz": 1.2}, "K2": {"Vzz_1e21_V_per_m2": 1.53, "asymmetry": 0.92, "isotope": "39K", "quadrupole_coupling_size_MHz": 2.22, "highest_NQR_line_MHz": 1.26}, "K3": {"Vzz_1e21_V_per_m2": -2.59, "asymmetry": 0.82, "isotope": "39K", "quadrupole_coupling_size_MHz": 3.78, "highest_NQR_line_MHz": 2.09}, "Mn": {"Vzz_1e21_V_per_m2": -3.16, "asymmetry": 0.52, "Vzz_axis": "at 82° to its shortest bond (to S)", "isotope": "55Mn", "quadrupole_coupling_size_MHz": 25.2, "highest_NQR_line_MHz": 7.21}, "S1": {"Vzz_1e21_V_per_m2": 7.21, "asymmetry": 0.99, "isotope": "33S", "quadrupole_coupling_size_MHz": 12.1, "highest_NQR_line_MHz": 6.97}, "S2": {"Vzz_1e21_V_per_m2": 7.96, "asymmetry": 0.16, "isotope": "33S", "quadrupole_coupling_size_MHz": 13.4, "highest_NQR_line_MHz": 6.7}, "S3": {"Vzz_1e21_V_per_m2": -3.51, "asymmetry": 0.43, "isotope": "33S", "quadrupole_coupling_size_MHz": 5.89, "highest_NQR_line_MHz": 3.04}}}, "structure": {"cell": {"a": 11.967, "b": 7.958, "c": 16.121, "beta": 101.13}, "sites": [["K", "4e", 0, 0.15, 0.25], ["K", "8f", 0.0489, 0.2338, 0.9986], ["K", "8f", 0.1614, 0.383, 0.7235], ["Mn", "8f", 0.2284, 0.368, 0.4307], ["S", "8f", 0.0637, 0.4684, 0.3708], ["S", "8f", 0.148, 0.028, 0.6399], ["S", "8f", 0.2055, 0.0793, 0.4331]], "relaxed_in": "r²SCAN+rVV10", "starting_structure": "a calculated one from the Alexandria database"}, "ground_state": {"method": "r²SCAN+rVV10", "program": "dft", "energy_above_hull_meV_per_atom": 74, "magnetic_order": "antiferromagnetic"}, "notes_on_the_results": {"notes": ["By Löwdin's projections, Mn's d orbitals hold 5.50 electrons, and dxy + dx²−y² − (dxz + dyz)/2 − dz² is −0.17, with z along the axis of Vzz. These counts move charge from anions to cations, so they compare only between sites with like neighbours, and to about 0.03 electron. A positive imbalance makes Vzz more positive, but uneven p orbitals, which aren't counted, often outweigh it.", "The gradients are those of the magnetic state, whose order, uneven filling of the orbitals or slight distortion can give a site a gradient or an asymmetry that the structure's symmetry forbids. Where it makes a site's atoms differ, the largest is given. Vzz runs from −3.16 to −2.85 at Mn, from −1.52 to +1.53 at K2, from −7.11 to +7.21 at S1 and from −3.51 to −3.21 at S3. An NQR line leaves out the hyperfine field of that order, which would split it.", "Where the asymmetry is near 1, Vzz's sign and axis say little.", "The remaining notes are on the crystal's structure and ground state.", "In its magnetic order, a distortion shifts atoms by up to 0.03 Å, which is averaged out in the structure that is given.", "Calculated moments can open a gap as narrow as this crystal's in one that is really a metal, as r²SCAN's do in TaSe₂, though a real gap may also be wider."]}, "run_times": {"this_property": ["r²SCAN+rVV10 single point with electric field gradients, 2 runs (52 atoms, spin-polarised): 3.0 min (36 k-points) and 18 min (84 k-points) on 16 vCPUs (Intel Xeon).", "r²SCAN+rVV10 single point (52 atoms, 80 k-points, spin-polarised): 10 min on 16 vCPUs (Intel Xeon).", "Together these used 8.5 vCPU-hours."]}}